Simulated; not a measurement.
{"formula": "CH4CsN3", "space_group": "Pnma", "property": "lattice thermal conductivity", "of": {"temperature_K": 600}, "method": {"name": "the phonons' Boltzmann equation with three-phonon, four-phonon and isotope scattering, and wave-like tunnelling between branches, on forces from r²SCAN+rVV10", "program": "The DFT code, phono3py 4.13 and FourPhonon 1.3, with our own scripts for the force constants", "known_error": "In our tests near 300 K, some in PBEsol, crystals that were too anharmonic for this method or had imaginary modes came out at 0.3 to 4 times the measured value."}, "notes": ["The crystal is taken as perfectly ordered, and any mixing of its elements on one kind of site, as in a solid solution, would usually lower the conductivity, and greatly if their masses differ widely.", "An element's sites are numbered in the order in which the structure lists them.", "Wavevectors q are in the reciprocal axes of the conventional cell.", "The remaining notes are on the crystal's structure and ground state.", "The gap in r²SCAN+rVV10 is typically 20 to 30% too narrow, by our tests."], "caution": "Some of these results are doubtful; see the notes after them.", "values": {"conductivity_W_per_m_K": null}, "structure": {"cell": {"a": 7.042, "b": 7.17, "c": 7.748}, "sites": [["Cs", "4c", 0.0167, 0.25, 0.0787], ["C", "4c", 0.1225, 0.25, 0.6307], ["N", "4c", -0.0128, 0.25, 0.5026], ["N", "8d", 0.1805, 0.0813, 0.6834], ["H", "8d", 0.0598, 0.6277, 0.5501], ["H", "8d", 0.2162, 0.5997, 0.2742]], "relaxed_in": "r²SCAN+rVV10", "starting_structure": "a calculated one from the Materials Project"}, "ground_state": {"method": "r²SCAN+rVV10", "program": "dft", "energy_above_hull_meV_per_atom": 0, "magnetic_order": "none"}, "notes_on_the_results": {"notes": ["The conductivity isn't settled, since at 600 K the calculated widths of its phonons are on average 81.5% of their frequencies, counting none as over 100%, and we trust this perturbation theory only up to 8%. Without four-phonon scattering, whose calculated rates are unsure once they are so high, the mean width would be 37.8%. The fitted force constants give no imaginary phonon.", "The solution itself came to 2.09 W/(m K), as a mean over directions. That and the figures below may be far off, and count as no values. In our tests, crystals that were too anharmonic mostly came out at 0.4 to 0.9 times their measured conductivities, but CuI at 4 times. The force constants were fitted to the forces in 40 randomly displaced supercells, with Born charges found by perturbation theory with r²SCAN.", "By direction, the solution came to 1.96 W/(m K) along a, 2.35 along b and 1.98 along c. These values by direction aren't settled, since the mesh of phonons is too coarse for them.", "The heat capacity is 2.51 MJ/(m³ K). In displacements as large as classical thermal motion's, the cubic forces are 21% of the harmonic ones. The strongest bonds set that figure, which says little of a loosely held atom. Over all the modes, most of which carry little heat, the phonons' widths are on average 81.5% of their frequencies, and would be 37.8% without four-phonon scattering. Four-phonon collisions make 66% of the scattering of those that carry the heat.", "Half of the heat is carried by phonons below 201 cm⁻¹, and nine tenths below 1539, in a spectrum that reaches 3444 and whose widest gap runs from 1728 to 3221. Half is carried by free paths of over 0.12 nm, in modes that hold 1.2% of the heat capacity. Half is carried by phonons that are faster than 1.6 km/s, and half by those that live longer than 0.10 ps. These medians follow whichever modes still carry the heat, so more scattering can raise them.", "By frequency, in steps of 200 cm⁻¹ from zero, the shares of the heat are 44, 22, 0, 1, 1, 5, 4 and 19%, with 5% above 1600. By branch, counted from the lowest at each wavevector, the first 6 carry 0, 27, 4, 0, 0 and 0%, and the other 102 together 68%.", "These are the 8 modes with the largest shares of the heat on this mesh of 125 wavevectors, each with its number of equivalent wavevectors, its frequency, speed and lifetime, and their joint share: branch 2 at q = (1/5, 0, 0), ×2, 18 cm⁻¹, 1.7 km/s, 2.7 ps, 23.2%; branch 34 at q = (1/5, 2/5, 1/5), ×8, 217 cm⁻¹, 1.5 km/s, 0.17 ps, 2.5%; branch 3 at q = (0, 1/5, 0), ×2, 40 cm⁻¹, 3.8 km/s, 0.06 ps, 2.4%; branch 2 at q = (2/5, 0, 0), ×2, 32 cm⁻¹, 1.3 km/s, 0.62 ps, 1.9%; branch 88 at q = (1/5, 1/5, 1/5), ×8, 1541 cm⁻¹, 2.5 km/s, 0.11 ps, 1.6%; branch 33 at q = (1/5, 1/5, 2/5), ×8, 202 cm⁻¹, 1.1 km/s, 0.16 ps, 1.2%; branch 34 at q = (1/5, 2/5, 2/5), ×8, 216 cm⁻¹, 1.4 km/s, 0.10 ps, 1.1%; branch 33 at q = (2/5, 2/5, 1/5), ×8, 216 cm⁻¹, 1.8 km/s, 0.05 ps, 1.1%. The modes nearest Γ also stand for the longer waves that the mesh misses, so their shares, and those of the lowest frequencies, depend on the mesh. The four-phonon rates are sampled at random, so the lifetime and share of a mode that is scattered mostly that way can be far off.", "It would be 5% higher without four-phonon scattering, the same with one isotope of each element, and the same by relaxation times, which treat every collision as resisting the flow. Tunnelling between modes gives 99% of it, or 2.1 W/(m K), which is left out of the shares of the heat above. In grains of 100 nm, whose walls scatter every phonon, it is 2.09 W/(m K), or 100% as much. That includes 2.1 W/(m K) of tunnelling, which was calculated again with the walls' scattering added to the modes' widths. Of the heat in those grains, tunnelling aside, half is carried below 202 cm⁻¹ and nine tenths below 1539, and the lowest three branches carry 30%. Tunnelling isn't calculated again for the mean values without four-phonon scattering and with one isotope of each element, but is held at 2.1 W/(m K).", "By the fitted force constants, the lowest optical mode at Γ is 43 cm⁻¹, with 72% of its kinetic energy on N (63% on N1) and 22% on Cs; and the lowest mode of the waves that double the cell, at q = (0, 1/2, 0), is 20 cm⁻¹, with 59% of its kinetic energy on N (51% on N1) and 33% on Cs. Under 40 cm⁻¹ the fit can be off by tens of cm⁻¹, and can hide a weak instability. A mode can be low because its atoms are heavy, so these shares needn't show which atom is held most loosely.", "At 600 K its phonons are strongly damped. Heat then also shifts their frequencies, which is left out, and can change the value by a third or more. The widths and the four-phonon share may be too high, and the conductivity too low, since the crystal has stiff bonds, with phonons up to 3444 cm⁻¹, and where such bonds swing, as in a molecular ion, this method can overstate four-phonon scattering. Hydrogen's zero-point motion is large, and its effect on the force constants is left out. In our test, r²SCAN gave LiH 1.5 times its measured conductivity, and NaH 3 times a pressed pellet's.", "A separate calculation of its harmonic spectrum, by frozen waves, found no imaginary mode at its own wavevectors."]}, "run_times": {"this_property": ["Drawing of randomly displaced supercells: 3 s on 4 vCPUs (AMD EPYC).", "r²SCAN+rVV10 single point, 44 runs: from 7 s (108 atoms, 4 k-points) to 31 s (180 atoms, 2×2×2 k-mesh) on 16 vCPUs (AMD EPYC), summing to 9.6 min.", "r²SCAN DFPT permittivity and Born charges with their ground state (36 atoms, 36 k-points, further k-points of its own for the field's response): 15 s on 16 vCPUs (AMD EPYC).", "phono3py and FourPhonon, phonon Boltzmann transport with three-phonon scattering and randomly sampled four-phonon processes, after a fit of force constants to given forces (36 atoms, 125 three-phonon q-points): 6.3 min on 16 vCPUs (AMD EPYC).", "Together these used 4.3 vCPU-hours."]}}